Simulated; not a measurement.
{"formula": "TiO2", "space_group": "P4_2/mnm", "property": "point defect", "of": {"defect": "interstitial F"}, "method": {"name": "DD-RSH-CAM supercell at one k-point, with the atoms relaxed from where r²SCAN left them after a search in PBEsol, and corrected for its size, with r²SCAN's changes of energy in a larger supercell of 192 atoms", "program": "VASP 6.6.1, with our DFT code for the band gap and the permittivities, and pydefect 0.10.1 for the correction", "known_error": "This sort of defect wasn't checked systematically, but donors' levels deeper than 0.1 eV were 0.4 eV from measured ones on average, and anion vacancies' 0.2 eV; those tests had no larger supercell and no relaxation in the hybrid. This method failed a later check on impurities of many sorts, though it would have passed without the cases in Ge. It missed 6 of 24 measured levels, and we allowed at most a fifth. With each missed one put at a band edge, it was off by 19% of the gap on average, and a guess of mid-gap by 28%. That leaves out 82 more, which it hadn't settled or hadn't been run for. Of the 17 in hosts other than Ge it missed 3, and was off by 14%, against that guess's 25%."}, "notes": ["Charges from +1 to −1 were calculated, in a supercell of 78 atoms whose images lie 9.7 Å apart. There, at one mean-value k-point, away from Γ, VASP relaxed eleven defect structures with PBEsol, and then, with r²SCAN, the best at each charge that the defect held. A relaxation stops, often at its first step in the second functional, once it is predicted to gain under 4 meV more in the first or 8 meV in the second, and that gain is counted. One that runs out of steps may have up to 50 meV left. The size correction (after Kumagai and Oba) uses a static permittivity of over 200.", "The remaining notes are on the crystal's structure and ground state.", "A real form can lie above another if it is made at high pressure or temperature. DFT can also misrank two forms, as r²SCAN puts rutile above anatase, and hcp Co above bcc.", "The gap in r²SCAN is typically 20 to 30% too narrow, by our tests."], "caution": "Some of these results are doubtful; see the notes after them.", "values": {"host_band_gap_eV": 4.07, "stable_charges": [1, -1], "transition_levels": [{"charges": "+1/-1", "above_valence_band_eV": 2.42, "below_conduction_band_eV": 1.66}]}, "structure": {"cell": {"a": 4.597, "c": 2.954}, "sites": [["Ti", "2a", 0, 0, 0], ["O", "4f", 0.3046, 0.3046, 0]], "relaxed_in": "r²SCAN", "starting_structure": "a measured one from the Crystallography Open Database"}, "ground_state": {"method": "r²SCAN", "program": "our DFT code", "energy_above_hull_meV_per_atom": 14, "magnetic_order": "none"}, "notes_on_the_results": {"notes": ["VASP then relaxed the perfect cell and three of the defect's structures in DD-RSH-CAM, on the same lattice. The perfect cell's atoms moved by up to 0.01 Å, which gained 0.06 eV, and the defect's structures were given the same moves beforehand. The valence-band top is the perfect cell's highest level, moved by r²SCAN's step from its k-point to the true top. The gap of 4.07 eV is DD-RSH-CAM's by our DFT code on r²SCAN's structure, plus the 0.02 eV by which relaxing widened it at the cell's k-point. DD-RSH-CAM's share of exact exchange falls from 100% at short range to 14% at long range, which is the inverse of the crystal's electronic permittivity, and is half way between at 0.3 Å. Where a band edge is made of d levels whose shell isn't full, DD-RSH-CAM's gap can be far too wide: by 1 to 3 eV in the monoxides from MnO to NiO (Liu et al., 2020, J. Phys.: Condens. Matter 32, 015502). In our tests it is 0.7 eV too wide in TiO₂, whose shell is empty, and in LiCoO₂, whose cobalt has no moment, it is 6.5 eV where HSE06 gives 4.2.", "With r²SCAN, VASP also relaxed the states that are stable or nearly so in a larger supercell, of 192 atoms whose images lie 13.0 Å apart, and corrected them likewise. That changed their energies by +0.03 eV at +1 and +0.04 eV at −1. DD-RSH-CAM wasn't run in that cell, and its energies at those charges are given the same changes.", "As the Fermi level rises through the gap, the defect's charge goes from +1 to −1. (+1/−1) lies 2.42 eV above the valence-band top and 1.66 eV below the conduction-band bottom. It takes more than one electron at once (negative U), and there the charge 0 lies 0.74 eV higher.", "Counting from the valence-band top, the study from r²SCAN's energies, in HSE06's gap of 3.4 eV, has (+1/−1) at 1.76 eV. That puts (+1/−1) 1.62 eV below HSE06's conduction-band bottom.", "At a charge of −1, it has 3 Ti at 2.10 to 2.24 Å and 4 O at 2.11 to 2.45 Å, and one O atom has moved 1.1 Å away from it. At a charge of +1, it has 3 Ti at 2.02 to 2.19 Å and 1 O at 2.34 Å, and one O atom has moved 2.2 Å away from it.", "The defect's own relaxation in DD-RSH-CAM gained 0.06 eV at +1, 0.31 eV at 0 and 0.06 eV at −1.", "Only its likeliest places were calculated, so a lower one may have been missed. At a charge of +1 it has pushed one O so far that it may have taken that atom's site, and left that atom as the interstitial. The two may then cost less apart. Only the nearest neighbours are listed, so longer bonds may be left out.", "The functionals r²SCAN, HSE06 and DD-RSH-CAM agree that this defect can turn positive (a donor level) or negative (an acceptor level), and that it is stable at a charge of +1 and −1. A level counts here however deep it is, and needn't dope the crystal. The one level that can be compared is (+1/−1): r²SCAN, HSE06 and DD-RSH-CAM put it 52%, 58% and 59% of the way up their gaps, and differ by 7% of the gap. These results aren't independent: each hybrid starts from r²SCAN's structures and spins and tries no other charge, and r²SCAN takes HSE06's band edges.", "The remaining notes are on the crystal's structure and ground state.", "The crystal lies 14 meV per atom above another structure of this formula, a measured one (COD 7206075) in space group I4_1/amd."]}, "run_times": {"this_property": ["Our DFT code, r²SCAN DFPT permittivity and Born charges with their ground state (6 atoms, 216 k-points, further k-points of its own for the field's response): 11 s on 4 vCPUs (AMD EPYC).", "Our DFT code, RPA@r²SCAN dielectric matrix at one q-point with its ground state (6 atoms, 8 k-points, 560 empty bands, 150 eV screening cutoff): 6 s on 4 vCPUs (AMD EPYC).", "Our DFT code, DD-RSH-CAM single point (6 atoms, 200 k-points): 11 s on 16 vCPUs (AMD EPYC).", "Our DFT code, DD-RSH-CAM's screened stand-in single point with band energies (6 atoms, 200 k-points, bands at 3 k-points): 23 s on 16 vCPUs (AMD EPYC).", "Our DFT code, r²SCAN single point (6 atoms, 144 k-points): 5 s on 4 vCPUs (AMD EPYC).", "Our DFT code, HSE06 single point with band energies (6 atoms, 200 k-points, bands at 3 k-points): 17 s on 16 vCPUs (AMD EPYC).", "Our DFT code, r²SCAN single point with band energies (6 atoms, 490 k-points, bands at 4 k-points): 9 s on 4 vCPUs (Intel Xeon).", "Our DFT code, r²SCAN DFPT Γ-point phonons, permittivity and Born charges with their ground state (6 atoms, 216 k-points, further k-points of its own for the field's response): 23 s on 4 vCPUs (AMD EPYC).", "Our DFT code, r²SCAN DFPT Γ-point phonons with their ground state (6 atoms, 882 k-points): 14 s on 16 vCPUs (AMD EPYC).", "pydefect, finite-size charge corrections, 19 runs: 2 to 4 s each on 4 vCPUs (AMD EPYC), summing to 43 s.", "Its runs, timed or not, include those on the perfect crystal, and the semilocal search for the defect's structures."]}}